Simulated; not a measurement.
{"formula": "Na2Ir(OH)6", "space_group": "P-1", "property": "electric field gradients and quadrupole couplings", "method": {"name": "r²SCAN+rVV10", "program": "dft", "known_error": "These runs use the DFT code's usual PAW data, as the ground state did."}, "notes": ["The gradients are for atoms at rest. Vzz is the tensor's principal value of largest size. A coupling is the size of eQVzz/h, for the isotope's tabulated quadrupole moment Q (Stone, IAEA, INDC(NDS)-0833, 2021). A site's number counts its element's sites in the structure's order.", "Spin–orbit coupling is left out, which can move the gradients at and beside Ir. In our tests it moved some heavy elements' by next to nothing, and Bi's in Bi₂Se₃ by over half.", "The gradients are those of the magnetic state, whose order, uneven filling of the orbitals or slight distortion can give a site a gradient or an asymmetry that the structure's symmetry forbids. Where it makes a site's atoms differ, the largest is given. An NQR line leaves out the hyperfine field of that order, which would split it.", "Our tests had no ²H. Where water or a CH₃, NH₃ or NH₄ group turns, a measured coupling is an average, and can be far smaller.", "The gradient at Ir depends on how its open d shell is filled, which spin–orbit coupling, left out here, can change. In our tests on four salts of Fe with nearly degenerate d orbitals, the splittings were mostly 1.6 to 3 times too large.", "The remaining notes are on the crystal's structure and ground state.", "Without a U, the gap in r²SCAN+rVV10 of a compound with moments on an open d shell can be several times too narrow.", "The magnetic orders were compared without spin–orbit coupling, which is strong on Ir, and can change which is lowest.", "r²SCAN+rVV10 can choose the wrong magnetic order, or give one to a crystal that really has none."], "caution": "Some of these results are doubtful; see the notes after them.", "values": {"sites": {"Na": {"Vzz_1e21_V_per_m2": 0.54, "asymmetry": 0.18, "isotope": "23Na", "quadrupole_coupling_size_MHz": 1.35, "highest_NQR_line_MHz": 0.68}, "Ir": {"Vzz_1e21_V_per_m2": -33.4, "asymmetry": 0.63, "Vzz_axis": "at 65° to its shortest bond (to O)", "isotope": "191Ir", "quadrupole_coupling_size_MHz": 659, "highest_NQR_line_MHz": 351}, "O1": {"Vzz_1e21_V_per_m2": 11.1, "asymmetry": 0.91, "isotope": "17O", "quadrupole_coupling_size_MHz": 6.86, "highest_NQR_line_MHz": 1.84}, "O2": {"Vzz_1e21_V_per_m2": -13.1, "asymmetry": 0.77, "isotope": "17O", "quadrupole_coupling_size_MHz": 8.11, "highest_NQR_line_MHz": 2.23}, "O3": {"Vzz_1e21_V_per_m2": 10.9, "asymmetry": 0.9, "isotope": "17O", "quadrupole_coupling_size_MHz": 6.74, "highest_NQR_line_MHz": 1.81}, "H1": {"Vzz_1e21_V_per_m2": 4.15, "asymmetry": 0.09, "isotope": "2H", "quadrupole_coupling_size_MHz": 0.287, "highest_NQR_line_MHz": 0.222}, "H2": {"Vzz_1e21_V_per_m2": 4.07, "asymmetry": 0.07, "isotope": "2H", "quadrupole_coupling_size_MHz": 0.281, "highest_NQR_line_MHz": 0.216}, "H3": {"Vzz_1e21_V_per_m2": 4.01, "asymmetry": 0.07, "isotope": "2H", "quadrupole_coupling_size_MHz": 0.277, "highest_NQR_line_MHz": 0.213}}}, "structure": {"cell": {"a": 5.643, "b": 5.706, "c": 5.725, "alpha": 60.53, "beta": 61.25, "gamma": 60.99}, "sites": [["Na", "2i", 0.3362, 0.3307, 0.3349], ["Ir", "1a", 0, 0, 0], ["O", "2i", 0.0915, 0.3632, 0.7871], ["O", "2i", 0.2076, 0.9185, 0.6259], ["O", "2i", 0.3733, 0.7912, 0.0753], ["H", "2i", 0.1078, 0.8244, 0.6208], ["H", "2i", 0.1738, 0.3811, 0.8895], ["H", "2i", 0.3749, 0.8598, 0.1991]], "relaxed_in": "r²SCAN+rVV10", "starting_structure": "a calculated one from the Open Quantum Materials Database"}, "ground_state": {"method": "r²SCAN+rVV10", "program": "dft", "energy_above_hull_meV_per_atom": 21, "magnetic_order": "antiferromagnetic"}, "notes_on_the_results": {"notes": ["By Löwdin's projections in the DFT code, Ir's d orbitals hold 6.99 electrons, and dxy + dx²−y² − (dxz + dyz)/2 − dz² is −0.59, with z along the axis of Vzz. These counts move charge from anions to cations, so they compare only between sites with like neighbours, and to about 0.03 electron. A positive imbalance makes Vzz more positive, but uneven p orbitals, which aren't counted, often outweigh it.", "The gradient at Ir is less sure than the known error says.", "Where the asymmetry is near 1, Vzz's sign and axis say little.", "The remaining notes are on the crystal's structure and ground state.", "The crystal's relaxation began in space group R-3 with 15 atoms in the primitive cell, and didn't keep that symmetry.", "We don't give the band gap with spin–orbit coupling, which is in doubt."]}, "run_times": {"this_property": ["r²SCAN+rVV10 single point with electric field gradients (30 atoms, 150 k-points, spin-polarised): 43 s on 16 vCPUs (Intel Xeon).", "r²SCAN+rVV10 single point (30 atoms, 150 k-points, spin-polarised): 36 s on 16 vCPUs (AMD EPYC).", "Together these used 21 vCPU-minutes."]}}